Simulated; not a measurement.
{"material": "amorphous SiO₂/largely crystalline HfO₂ with an oxide layer of 50% Nb and 50% Zr", "family": "dipole layers between amorphous silica and largely crystalline hafnia", "design": {"dopant": "Nb", "codopant": "Zr", "share": 50}, "added_cations_1e14_per_cm2": {"Nb": 3.63, "Zr": 3.63}, "method": "Learned potentials made this structure. NEP89 quenched the two films, and PET-MAD relaxed them, and then, with every mass set to 25 u, melted the middle of the stack at 5000 K, held it at 3200 K for 4.5 ps, cooled it to 1400 K in 9 ps and then to 100 K, and relaxed it. r²SCAN at 500 eV (PAW, Γ point, dipole correction) then relaxed it for up to 12 steps, towards 0.12 eV/Å. Atoms tagged 0 stayed where the potentials put them, and those tagged 2 moved as one body. The undoped stacks' and crystalline oxides' values were calculated beforehand in the DFT code, with the same PAW files. A threshold shift is the vacuum step of a blank, which is the same stack with a layer of HfO₂, less this stack's.", "check_against_measurements": "This method missed its check: for six elements, differences between mean shifts were 0.32 V off, where 0.25 was allowed and predicting no change gives 0.44. That supports a large change's direction, and not its size. The other quantities are unchecked. No measured shift was compared for Nb. No measured shift was compared for Zr.", "limits": "There is no silicon channel, gate metal or fixed charge, and the layer was put at the interface by hand. The potentials have no explicit long-range electrostatics. PET-MAD's energies favour large dipoles more than r²SCAN's do, so it probably exaggerates differences between layers. The slab's free faces can set its gap. The melt's height is fixed by an assumed volume for each oxide, which the added thickness mostly repeats.", "note": "This is one small glass. Its step scatters from glass to glass by 0.6 to 1.2 V, depending on the layer, so only the mean of many is a prediction. A state's shares are as the DFT code divides it among the atoms, and another division would give other shares.", "zero_of_the_shifts": "The blank only adds HfO₂ to HfO₂, which should shift nothing, yet its vacuum step lies 0.26 ± 0.05 V from that of the stack with no layer, for an unknown cause. So the zero of these shifts is unsure by about that much, and those from the blank were mostly more negative than the measured ones. This layer's mean shift is negative from the blank and positive from the stack with no layer, so the calculation doesn't show which way it moves a threshold.", "threshold_shift_of_all_cells_V": {"mean": -0.132, "standard_error": 0.067, "cells": 126, "mean_from_the_stack_with_no_layer": 0.133}, "r2SCAN": {"vacuum_step_hafnia_less_silica_eV": -1.147, "slab_gap_eV": 3.166, "highest_filled_state_shares": {"O": 0.95, "Si": 0.0, "Hf": 0.05, "Nb": 0.0, "Zr": 0.0}, "lowest_empty_state_shares": {"O": 0.31, "Si": 0.01, "Hf": 0.02, "Nb": 0.61, "Zr": 0.05}, "threshold_shift_V": 0.093, "largest_force_left_eV_per_angstrom": 0.091, "dopants": {"Nb": {"effective_coordination_number": 4.85, "oxygen_bond_angstrom": 1.935, "share_of_its_oxygens_on_Si": 0.42, "share_of_its_oxygens_on_Hf": 0.26}, "Zr": {"effective_coordination_number": 5.23, "oxygen_bond_angstrom": 2.075, "share_of_its_oxygens_on_Si": 0.06, "share_of_its_oxygens_on_Hf": 0.67}}, "Si_O_Si_bridges": 40, "oxygens_on_one_Si": 16, "O_O_bonds": 0}, "structure_from_the_learned_potentials": {"cell_angstrom": [10.5, 10.5, 29.0], "elements": "O Si O O O Si Si Si Si O O Si O O Si O O Si O O O Si O O O O O Si Si Si O O O O O Si O Si O Si O O O Si Si O O O Si Si O O Si O Si O O O O O O Si O O Si O O O O O O Si Hf O O Hf O Hf O Hf O O Hf O Hf O O O O O Hf Hf Hf O O Hf O O O Hf O Hf O Hf O O O O Hf Hf Hf Hf O Hf O O O Hf O O O O O Hf O Hf O O O O Hf O O O O Hf O O O O O Hf O O O Nb O O Nb O O O O O O Zr Zr O O Nb Nb O O O O O Zr Zr O O", "tags": "00010110100001111010110111100011010001011100000110011110100001100101011122221121112222111111222122112222111122111222211221212211111221112122221111111111111111111111111111", "positions_angstrom": [[9.705, 2.914, 5.091], [5.353, 4.503, 6.502], [2.316, 9.972, 5.616], [6.182, 3.364, 10.291], [0.91, 6.389, 7.432], [8.883, 5.938, 11.928], [4.611, 2.878, 10.613], [0.956, 6.766, 5.832], [2.096, 8.303, 10.688], [6.154, 0.969, 7.697], [7.594, 1.298, 5.529], [10.492, 2.656, 8.241], [0.578, 3.699, 7.146], [7.503, 8.64, 9.959], [4.321, 9.526, 14.811], [1.317, 7.479, 9.549], [2.378, 9.752, 9.874], [9.18, 1.547, 5.868], [5.421, 10.259, 9.988], [6.654, 5.392, 6.122], [2.256, 5.088, 12.562], [3.467, 1.451, 13.251], [1.204, 1.643, 8.619], [9.529, 1.811, 12.15], [0.83, 3.855, 14.459], [2.994, 8.785, 15.357], [8.201, 4.461, 11.847], [7.882, 5.614, 7.128], [3.874, 9.891, 6.152], [2.011, 6.292, 8.617], [3.205, 7.095, 11.106], [6.409, 6.156, 9.82], [5.508, 2.968, 5.985], [4.08, 4.397, 10.898], [10.183, 0.298, 5.518], [0.75, 9.684, 6.081], [4.953, 0.424, 5.45], [7.708, 7.129, 9.467], [9.308, 1.839, 7.466], [2.886, 5.462, 11.116], [0.117, 0.289, 10.353], [4.094, 10.424, 13.504], [0.666, 5.363, 5.009], [6.073, 1.426, 6.132], [3.725, 6.947, 6.315], [9.153, 5.271, 6.283], [5.13, 4.514, 8.123], [2.091, 5.095, 9.689], [0.992, 5.272, 13.586], [10.303, 4.247, 5.825], [4.221, 5.457, 5.857], [9.843, 2.898, 9.714], [1.191, 0.058, 9.066], [8.135, 0.82, 10.112], [6.324, 4.625, 9.25], [3.804, 10.355, 7.716], [8.335, 2.711, 14.49], [2.442, 7.147, 5.379], [4.506, 8.368, 6.078], [0.769, 9.697, 7.714], [0.193, 8.203, 5.615], [7.918, 8.582, 13.356], [0.917, 3.139, 18.568], [7.91, 7.113, 7.778], [4.909, 0.551, 8.666], [10.33, 5.59, 12.519], [7.689, 4.542, 8.349], [4.246, 1.928, 9.329], [3.37, 6.848, 7.911], [1.331, 8.786, 12.017], [8.919, 6.53, 10.401], [9.515, 1.532, 10.564], [0.894, 6.509, 23.552], [0.886, 2.506, 21.984], [0.894, 5.032, 22.168], [4.392, 1.255, 23.565], [7.634, 0.588, 16.929], [1.101, 8.163, 15.663], [2.644, 5.358, 23.984], [4.616, 7.892, 19.727], [6.039, 3.751, 20.272], [6.098, 1.178, 20.069], [6.142, 3.918, 22.458], [6.144, 0.106, 23.991], [0.89, 1.252, 23.564], [7.89, 10.285, 22.17], [2.838, 3.817, 20.377], [2.669, 1.151, 20.297], [0.772, 5.97, 19.104], [0.98, 6.494, 14.65], [0.367, 10.357, 12.77], [6.656, 9.297, 16.513], [7.893, 6.508, 23.555], [4.389, 7.755, 21.977], [0.892, 10.287, 22.163], [2.464, 4.773, 18.72], [2.641, 2.548, 23.939], [7.887, 2.508, 21.979], [0.384, 9.639, 14.583], [0.852, 1.642, 19.947], [6.145, 7.798, 23.932], [7.892, 1.256, 23.563], [4.393, 10.283, 22.176], [2.642, 3.916, 22.463], [9.467, 3.642, 20.348], [3.898, 2.462, 14.506], [2.734, 8.571, 20.12], [9.224, 1.049, 19.503], [6.142, 9.17, 22.46], [9.641, 9.172, 22.449], [7.804, 7.799, 19.795], [4.111, 7.013, 16.503], [9.673, 4.045, 16.738], [4.393, 6.502, 23.56], [2.636, 7.801, 23.93], [9.635, 2.552, 23.941], [7.888, 7.758, 21.97], [1.034, 8.204, 19.113], [7.904, 8.875, 18.064], [9.643, 5.363, 23.982], [4.392, 5.032, 22.169], [8.92, 9.586, 12.523], [9.643, 7.803, 23.92], [4.336, 2.14, 19.914], [4.389, 2.504, 21.979], [2.641, 9.169, 22.455], [6.112, 6.509, 19.982], [5.232, 8.297, 17.766], [4.335, 0.778, 18.245], [4.068, 6.047, 18.635], [6.124, 5.032, 18.636], [9.644, 0.108, 23.98], [6.142, 5.356, 23.983], [9.691, 8.53, 20.103], [7.87, 8.843, 14.963], [7.66, 2.255, 19.977], [2.638, 0.106, 23.983], [5.719, 5.482, 16.664], [7.892, 5.035, 22.167], [0.894, 7.757, 21.966], [6.139, 2.549, 23.934], [9.64, 3.92, 22.464], [6.189, 8.979, 20.339], [4.174, 3.345, 18.146], [4.199, 2.035, 11.919], [4.217, 1.771, 16.773], [8.15, 6.007, 18.752], [10.022, 1.522, 16.671], [6.968, 10.128, 11.062], [5.028, 0.089, 15.876], [2.015, 4.511, 16.755], [7.654, 3.447, 18.264], [10.449, 8.556, 17.294], [2.276, 7.493, 17.395], [3.799, 5.759, 14.983], [9.683, 4.698, 18.692], [9.513, 10.329, 17.85], [6.528, 9.049, 12.581], [0.83, 10.333, 18.896], [0.9, 3.141, 16.231], [7.645, 2.895, 12.787], [1.89, 1.195, 13.036], [5.326, 8.262, 15.131], [2.328, 1.82, 16.496], [6.188, 3.967, 13.439], [8.188, 7.012, 12.955], [5.031, 4.244, 14.971], [8.113, 2.479, 16.447], [5.904, 2.731, 16.222], [6.817, 1.317, 12.263]]}, "structure_after_r2SCAN": {"cell_angstrom": [10.5, 10.5, 29.0], "elements": "O Si O O O Si Si Si Si O O Si O O Si O O Si O O O Si O O O O O Si Si Si O O O O O Si O Si O Si O O O Si Si O O O Si Si O O Si O Si O O O O O O Si O O Si O O O O O O Si Hf O O Hf O Hf O Hf O O Hf O Hf O O O O O Hf Hf Hf O O Hf O O O Hf O Hf O Hf O O O O Hf Hf Hf Hf O Hf O O O Hf O O O O O Hf O Hf O O O O Hf O O O O Hf O O O O O Hf O O O Nb O O Nb O O O O O O Zr Zr O O Nb Nb O O O O O Zr Zr O O", "tags": "00010110100001111010110111100011010001011100000110011110100001100101011122221121112222111111222122112222111122111222211221212211111221112122221111111111111111111111111111", "positions_angstrom": [[9.705, 2.914, 5.091], [5.353, 4.503, 6.502], [2.316, 9.972, 5.616], [6.213, 3.302, 10.244], [0.91, 6.389, 7.432], [8.948, 5.87, 11.726], [4.602, 2.897, 10.489], [0.956, 6.766, 5.832], [2.101, 8.296, 10.673], [6.154, 0.969, 7.697], [7.594, 1.298, 5.529], [10.492, 2.656, 8.241], [0.578, 3.699, 7.146], [7.458, 8.638, 9.885], [4.313, 9.38, 14.437], [1.315, 7.47, 9.546], [2.382, 9.75, 9.87], [9.18, 1.547, 5.868], [5.37, 10.266, 9.991], [6.654, 5.392, 6.122], [2.33, 4.974, 12.442], [3.41, 1.35, 13.023], [1.204, 1.643, 8.619], [9.486, 1.718, 12.092], [0.779, 3.693, 14.142], [2.978, 8.637, 14.966], [8.223, 4.425, 11.603], [7.882, 5.614, 7.128], [3.874, 9.891, 6.152], [2.011, 6.292, 8.617], [3.222, 7.092, 11.072], [6.426, 6.143, 9.831], [5.508, 2.968, 5.985], [4.178, 4.454, 10.75], [10.183, 0.298, 5.518], [0.75, 9.684, 6.081], [4.953, 0.424, 5.45], [7.7, 7.135, 9.425], [9.308, 1.839, 7.466], [2.941, 5.456, 11.036], [0.093, 0.235, 10.3], [4.047, 10.316, 13.155], [0.666, 5.363, 5.009], [6.073, 1.426, 6.132], [3.725, 6.947, 6.315], [9.153, 5.271, 6.283], [5.13, 4.514, 8.123], [2.092, 5.074, 9.654], [0.991, 5.133, 13.362], [10.303, 4.247, 5.825], [4.221, 5.457, 5.857], [9.841, 2.87, 9.712], [1.199, 0.051, 9.05], [8.11, 0.794, 10.049], [6.329, 4.621, 9.246], [3.804, 10.355, 7.716], [8.256, 2.869, 14.201], [2.442, 7.147, 5.379], [4.506, 8.368, 6.078], [0.769, 9.697, 7.714], [0.193, 8.203, 5.615], [7.923, 8.438, 13.19], [0.893, 2.964, 18.168], [7.91, 7.113, 7.778], [4.909, 0.551, 8.666], [10.42, 5.494, 12.216], [7.689, 4.542, 8.349], [4.234, 1.964, 9.208], [3.37, 6.848, 7.911], [1.309, 8.752, 11.994], [8.975, 6.551, 10.254], [9.496, 1.475, 10.505], [0.872, 6.254, 23.148], [0.864, 2.252, 21.58], [0.872, 4.777, 21.764], [4.37, 1.0, 23.161], [7.62, 0.46, 16.52], [1.094, 8.027, 15.388], [2.621, 5.103, 23.581], [4.571, 7.684, 19.367], [6.011, 3.533, 19.873], [6.087, 0.966, 19.662], [6.119, 3.663, 22.054], [6.122, -0.148, 23.587], [0.868, 0.997, 23.16], [7.868, 10.03, 21.766], [2.821, 3.598, 19.976], [2.633, 0.952, 19.861], [0.771, 5.785, 18.713], [0.915, 6.342, 14.429], [0.29, 10.319, 12.683], [6.609, 9.183, 16.222], [7.87, 6.253, 23.151], [4.366, 7.501, 21.573], [0.87, 10.032, 21.759], [2.447, 4.588, 18.341], [2.618, 2.294, 23.535], [7.865, 2.253, 21.575], [0.286, 9.604, 14.499], [0.822, 1.449, 19.533], [6.122, 7.543, 23.528], [7.869, 1.002, 23.159], [4.371, 10.028, 21.772], [2.62, 3.662, 22.059], [9.464, 3.416, 19.951], [3.884, 2.312, 14.287], [2.703, 8.39, 19.782], [9.199, 0.864, 19.028], [6.12, 8.915, 22.056], [9.619, 8.918, 22.045], [7.778, 7.624, 19.407], [4.098, 6.908, 16.156], [9.669, 3.912, 16.399], [4.37, 6.248, 23.156], [2.614, 7.546, 23.526], [9.612, 2.298, 23.537], [7.866, 7.503, 21.566], [0.989, 8.023, 18.796], [7.896, 8.781, 17.738], [9.621, 5.108, 23.578], [4.369, 4.777, 21.765], [8.87, 9.497, 12.362], [9.62, 7.548, 23.516], [4.319, 1.918, 19.512], [4.366, 2.249, 21.576], [2.618, 8.914, 22.051], [6.089, 6.31, 19.616], [5.238, 8.128, 17.432], [4.338, 0.567, 17.85], [4.028, 5.88, 18.263], [6.122, 4.855, 18.282], [9.621, -0.146, 23.576], [6.12, 5.102, 23.579], [9.66, 8.321, 19.788], [7.911, 8.657, 14.792], [7.648, 2.033, 19.574], [2.615, -0.149, 23.58], [5.708, 5.343, 16.32], [7.869, 4.78, 21.763], [0.872, 7.502, 21.562], [6.117, 2.294, 23.53], [9.618, 3.665, 22.06], [6.151, 8.768, 19.956], [4.156, 3.16, 17.756], [4.086, 2.052, 11.738], [4.196, 1.616, 16.411], [8.129, 5.852, 18.368], [9.998, 1.403, 16.242], [6.947, 10.096, 11.024], [5.018, -0.054, 15.493], [2.05, 4.312, 16.384], [7.652, 3.304, 17.907], [10.395, 8.302, 16.993], [2.284, 7.412, 17.058], [3.762, 5.642, 14.673], [9.661, 4.538, 18.324], [9.516, 10.151, 17.368], [6.512, 8.925, 12.483], [0.786, 10.132, 18.497], [0.886, 2.943, 15.899], [7.543, 2.898, 12.52], [1.827, 1.127, 12.892], [5.316, 8.123, 14.796], [2.293, 1.617, 16.167], [6.062, 3.935, 13.081], [8.247, 6.886, 12.797], [4.993, 4.147, 14.689], [8.072, 2.375, 16.101], [5.898, 2.597, 15.888], [6.733, 1.235, 12.188]]}, "run_times": ["melt and quench of 2 cells with the learned potential PET-MAD, 64 runs (170 atoms): 2,002 to 7,638 s each on 4 vCPUs (AMD EPYC, Intel Xeon).", "r²SCAN relaxation, 128 runs (170 atoms): 120 to 1,322 s each on 16 vCPUs (AMD EPYC, Intel Xeon).", "HSE06 single point, 4 runs (170 atoms): 693 to 792 s each on 16 vCPUs (AMD EPYC)."]}